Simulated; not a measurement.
{"formula": "Pb3UO6", "space_group": "Pnma", "property": "band gap", "method": {"name": "HSE06, without phonons or spin–orbit coupling, but for the values that name the coupling", "program": "dft", "known_error": "In our three tests on gaps that end in an empty f level, HSE06 without spin–orbit coupling lay 0 to 1.1 eV above the measured optical gap."}, "caution": "The crystal's structure or ground state is in some doubt; see the notes after the results.", "structure": {"cell": {"a": 13.762, "b": 8.231, "c": 12.447}, "sites": [["Pb", "4c", 0.0028, 0.25, 0.0145], ["Pb", "4c", 0.0341, 0.25, 0.5259], ["Pb", "4c", 0.1794, 0.25, 0.7624], ["Pb", "4c", 0.3515, 0.25, 0.2314], ["Pb", "8d", 0.2315, 0.5304, 0.0059], ["U", "8d", 0.0869, 0.5022, 0.2598], ["O", "4c", 0.0391, 0.25, 0.2258], ["O", "4c", 0.2007, 0.25, 0.5851], ["O", "4c", 0.3466, 0.25, 0.415], ["O", "4c", 0.3691, 0.25, 0.7913], ["O", "8d", 0.0519, 0.0582, 0.7059], ["O", "8d", 0.0685, 0.5515, 0.0986], ["O", "8d", 0.1101, 0.0543, 0.4186], ["O", "8d", 0.2295, 0.0385, 0.2258]], "relaxed_in": "r²SCAN", "starting_structure": "a measured one from the Crystallography Open Database"}, "values": {"band_gap_eV": 2.85, "gap_type": "direct", "valence_top_at": "Γ", "conduction_bottom_at": "Γ", "least_direct_gap_eV": 2.85, "band_gap_with_spin_orbit_eV": 2.64}, "ground_state": {"method": "r²SCAN", "program": "dft", "energy_above_hull_meV_per_atom": 0, "band_gap_eV": 1.71, "band_gap_with_spin_orbit_eV": 1.5, "magnetic_order": "none"}, "notes_on_the_results": {"notes": ["HSE06 with spin–orbit coupling gave no result. By the plan of the DFT code, the quick way to the hybrid's levels with spin–orbit coupling needs more memory than this cell's run had here, and no run with more gave a result. Another build or program may need far less.", "The gap with spin–orbit coupling is HSE06's, less the 0.21 eV that the coupling takes from the gap in r²SCAN on this structure.", "The remaining notes are on the crystal's structure and ground state.", "The ground state's band edges weren't searched for again with spin–orbit coupling, so its gap with that may be too wide."]}, "run_times": {"this_property": ["HSE06 single point (80 atoms, 4 k-points): 11 min on 32 vCPUs (Intel Xeon).", "The DFT code, check of an input that wasn't run, unfinished: 65 s on 32 vCPUs (AMD EPYC).", "r²SCAN+SOC single point with band energies (80 atoms, 12 k-points, with a search for the band edges over many further k-points): 1.8 min on 16 vCPUs (AMD EPYC).", "Together these used 6.8 vCPU-hours.", "Of these, the runs added for a study of the band edges with spin–orbit coupling (methods run: r²SCAN+SOC) used 29 vCPU-minutes.", "A calculation may also rest on runs that weren't added for it."]}}